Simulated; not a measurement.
{"formula": "NaLi2AuO2", "space_group": "Pnnm", "property": "effective masses", "method": {"name": "r²SCAN without spin–orbit coupling or phonons, as the bare bands' conductivity masses, averaged over each edge's carriers at 300 K", "program": "The DFT code and BoltzTraP2 26.3.1", "known_error": "We have no test on bands as narrow as its holes', whose masses depend strongly on the functional, and whose real carriers often hop as small polarons, while in our tests the electrons' masses of 12 semiconductors were 8% off HSE06's."}, "notes": ["A carrier's mass is the harmonic mean over directions.", "The distance to the next band is the least at one k-point, among the states within 0.1 eV of the edge.", "Spin–orbit coupling on its heavy atoms can change the masses markedly.", "Coordinates of k are in the reciprocal axes of the conventional cell.", "The remaining notes are on the crystal's structure and ground state.", "In our tests on compounds of Rh, Ir, Pd, Pt or Au with oxygen or a halogen, the gap in r²SCAN was typically 30 to 50% narrower than HSE06's, which may itself be too wide.", "With spin–orbit coupling a gap in r²SCAN is usually too narrow, so it needn't be nearer the real one than the gap without."], "caution": "Some of these results are doubtful; see the notes after them.", "values": {"electron_mass_mₑ": 0.65, "electron_masses_by_direction_mₑ": {"along b": 0.41, "along c": 0.9, "along a": 0.98}, "electron_density_of_states_mass_mₑ": 1.1, "effective_density_of_conduction_states_at_300_K_per_cm3": 2.9e+19, "conduction_bottom_at": "near k = (0, 0.3, 0)", "distance_to_the_next_conduction_band_eV": 0.17, "hole_mass_mₑ": 3.7, "hole_masses_by_direction_mₑ": {"along c": 1.9, "along b": 4.8, "along a": 15}, "hole_density_of_states_mass_mₑ": 4.8, "effective_density_of_valence_states_at_300_K_per_cm3": 2.6e+20, "valence_top_at": "Γ", "distance_to_the_next_valence_band_eV": 0.03}, "structure": {"cell": {"a": 4.886, "b": 9.166, "c": 3.275}, "sites": [["Na", "2a", 0, 0, 0], ["Li", "4g", 0.3743, 0.2364, 0], ["Au", "2c", 0, 0.5, 0], ["O", "4g", 0.2866, 0.6592, 0]], "relaxed_in": "r²SCAN", "starting_structure": "a calculated one, made by putting other elements into a structure from the Materials Project or the Crystallography Open Database and relaxing it with the learned potential PET-OMat"}, "ground_state": {"method": "r²SCAN", "program": "dft", "energy_above_hull_meV_per_atom": 15, "magnetic_order": "none"}, "notes_on_the_results": {"notes": ["HSE06 puts the valence top at zone-boundary point k = (0, 0.5, 0.5), so the holes' masses may differ from these.", "With spin–orbit coupling the valence top is at the zone-boundary point k = (0, 0.5, 0.5), so the holes' masses may differ from these."]}, "run_times": {"this_property": ["r²SCAN single point with band energies (12 atoms, 64 k-points, bands at 70 k-points): 15 s on 4 vCPUs (Intel Xeon).", "r²SCAN single point with band energies, 5 runs (12 atoms, 64 k-points): from 7 s (bands at 320 k-points) to 15 s (bands at 246 k-points) on 16 vCPUs (Intel Xeon), summing to 51 s.", "BoltzTraP2, band interpolation and Boltzmann transport (12 atoms, 6 bands, 821 irreducible k-points): 40 s on 4 vCPUs (AMD EPYC).", "Together these used 17 vCPU-minutes."]}}